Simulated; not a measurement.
{"material": "amorphous Ge₃₄Si₂₃Se₄₃", "nominal_atomic_percent": {"Ge": 34.0, "Se": 43.0, "Si": 23.0}, "how_its_cells_were_made": "A learned potential (a NEP) cooled 6 melts of about 100 atoms (starting temperature 1200 K) at 0.7 K/ps, under 0.3 GPa, and another, PET-MAD, annealed them. VASP, in r²SCAN+rVV10 without spin, then relaxed each glass's atoms and volume at 0 K. The melts were cooled under a load, which was chosen to bring six trial glasses near their measured densities. So fast a quench leaves more disorder than a real glass has, and the composition may really crystallise or unmix.", "cell": "Number 3 of 6. One cell's values scatter about the glass's.", "atoms_in_the_cell": {"Ge": 34, "Se": 43, "Si": 23}, "structure": {"method": "A learned potential's quench, last relaxed in r²SCAN+rVV10 by our DFT code.", "cubic_cell_side_angstrom": 13.659, "positions_angstrom": {"Ge": [[13.1, 1.55, 12.51], [9.35, 9.75, 10.38], [12.36, 8.53, 1.07], [4.81, 5.97, 1.63], [11.1, 11.14, 11.58], [2.89, 12.81, 0.27], [10.76, 1.82, 7.17], [13.49, 11.76, 11.06], [5.42, 5.66, 8.88], [0.57, 13.05, 13.02], [7.85, 10.27, 12.46], [6.7, 1.85, 8.72], [13.01, 4.45, 8.86], [0.55, 12.67, 3.18], [11.83, 6.21, 5.93], [6.99, 0.8, 6.54], [2.82, 11.95, 2.62], [8.49, 12.2, 2.24], [7.01, 6.78, 6.12], [7.21, 0.01, 0.74], [7.42, 4.21, 8.75], [6.56, 12.39, 12.38], [7.41, 0.09, 10.46], [8.36, 2.13, 0.05], [0.55, 5.9, 5.12], [6.72, 11.6, 3.83], [11.16, 10.56, 0.35], [7.81, 2.5, 4.97], [12.76, 12.23, 1.19], [3.02, 9.45, 2.78], [12.36, 6.38, 13.35], [10.56, 1.79, 12.31], [8.11, 4.55, 6.4], [8.89, 9.93, 1.18]], "Se": [[10.63, 3.36, 10.51], [7.38, 10.74, 5.94], [4.6, 4.18, 3.37], [9.93, 13.51, 11.0], [13.0, 13.18, 9.17], [2.95, 6.97, 3.17], [3.68, 4.2, 9.67], [10.53, 12.52, 7.01], [10.22, 5.41, 0.41], [10.54, 7.65, 11.33], [13.37, 5.78, 2.15], [7.13, 7.59, 3.87], [7.94, 3.83, 1.71], [4.03, 8.35, 12.14], [1.18, 6.04, 7.71], [3.99, 2.56, 6.12], [0.98, 9.92, 7.89], [4.64, 9.62, 8.76], [4.79, 6.14, 6.61], [10.47, 4.5, 7.05], [7.01, 6.72, 13.07], [0.26, 8.4, 4.8], [3.61, 1.43, 0.75], [0.68, 2.8, 10.75], [11.32, 3.48, 3.49], [7.53, 11.8, 9.09], [10.42, 9.91, 4.38], [7.07, 3.0, 11.91], [13.58, 3.22, 0.46], [13.41, 2.46, 7.19], [4.04, 9.6, 5.04], [0.36, 7.97, 10.72], [3.63, 0.46, 11.0], [0.77, 1.37, 3.56], [3.38, 12.68, 7.26], [5.07, 9.45, 1.45], [2.88, 5.38, 13.62], [1.13, 8.84, 0.68], [13.49, 11.94, 5.31], [10.51, 6.74, 4.04], [11.51, 7.78, 7.78], [11.28, 0.53, 1.53], [7.88, 8.0, 8.08]], "Si": [[11.27, 11.94, 4.86], [3.58, 10.11, 10.75], [1.26, 10.01, 10.17], [1.62, 6.6, 1.33], [9.1, 6.2, 12.26], [0.02, 7.91, 8.43], [4.69, 0.37, 5.89], [8.61, 4.38, 10.83], [2.96, 0.64, 8.82], [8.21, 12.5, 7.03], [4.75, 13.01, 3.74], [4.19, 12.09, 11.97], [10.15, 1.87, 4.71], [5.42, 0.87, 2.06], [4.36, 2.41, 8.42], [6.35, 2.82, 3.02], [6.04, 7.95, 9.5], [12.74, 2.18, 2.31], [10.14, 13.49, 3.48], [12.01, 8.43, 3.51], [5.8, 9.44, 3.61], [0.7, 1.28, 8.99], [6.34, 8.49, 11.78]]}}, "density": {"method": "The volume that VASP's r²SCAN+rVV10 gave after the learned potential's quench.", "known_error": "It was about 4% under the measured density in 32 chalcogenide glasses and films.", "g_per_cm3": 4.24}, "thermal_conductivity": {"method": "Calculated by the harmonic theory of Allen and Feldman, in r²SCAN+rVV10 without spin, by our plane-wave PAW DFT code. That relaxed the cell's atoms again at its volume, to 0.003 eV/Å, and found its force constants by perturbation theory, at 300 eV and Γ. They were interpolated to 4×4×4 wavevectors, with the long-ranged forces of the Born charges. A mode's diffusivity sums its couplings to the others by the heat flux, and we gave that sum's delta function a Gaussian's standard deviation of 0.52 meV, which is four spacings of the lower half of the modes. The modes have Bose–Einstein statistics, and the structure is frozen at every temperature. Anharmonicity, the long free paths of sound waves, any electrons' heat and a film's interfaces are left out.", "known_error": "It usually reads low, and it failed its check on changes. For about 35 chalcogenide glasses and films at room temperature, it gave a median of about 0.75 of the measured value, and 0.6 to 1.15 for eight in ten. Most bulk selenides read about 0.7, as did Ge₂Sb₂Te₅, the best-measured film, while one laboratory's films and two Te-rich glasses mostly read high. It followed the changes among bulk Ge–Ga–Se glasses, but among like tellurides it did worse than assuming none. Other temperatures are unchecked, and many such glasses soften or crystallise below 600 K.", "at_300_k_w_per_m_k": 0.226, "along_x_y_and_z_at_300_k_w_per_m_k": [0.22, 0.239, 0.219], "by_temperature_w_per_m_k": {"100 K": 0.194, "150 K": 0.212, "200 K": 0.22, "250 K": 0.224, "300 K": 0.226, "400 K": 0.229, "500 K": 0.23, "600 K": 0.23}}, "dielectric_response": {"method": "Perturbation theory in r²SCAN+rVV10 by our DFT code, on one shifted k-point, with the ions' part from the harmonic modes at Γ. One soft mode can dominate that part in a cell.", "known_error": "These weren't checked against measurements, and defect levels in a quenched cell's gap can inflate them. In 99 chalcogenide cells the electronic constant was a median 6% above that of a method in VASP, and the static one 9%. In this cell, the program warned that the k-points may be too few for this response.", "electronic_dielectric_constant": 10.9, "static_dielectric_constant": 17.8, "mean_born_charges_e": {"Ge": 1.08, "Se": -1.72, "Si": 1.61}}, "run_times": ["r²SCAN+rVV10 relaxation, perturbation theory with a field and Allen–Feldman sums in our DFT code (100 atoms): 751 s on 16 vCPUs (AMD EPYC)."]}